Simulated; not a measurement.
{"formula": "MgGaCrO4", "space_group": "P4_122", "property": "relaxed structure and formation energy", "method": {"name": "r²SCAN+U (U = 1 eV on Cr)", "program": "dft", "known_error": "On oxides and halides with a U in our tests, it missed measured formation enthalpies by 0.03 eV per atom and volumes by 1% on average. Its competing phases and elements may have used any of our builds. Put on one zero, their energies agreed within 0.13 meV per atom in nine of ten, but about one magnetic run in fifty ended in another state."}, "notes": ["A learned potential took the relaxation's first steps, and DFT finished it. No distortion of lower symmetry was looked for, except any that an order of spins or orbitals brings, so the crystal may be unstable against one.", "The hull is built from a list of measured and predicted phases of these elements, in the same method. Most of those were relaxed by a learned potential and then loosely by DFT, which in a few left the potential's cell as it was.", "The energies of the metals with a U, and of O₂, F₂ and Cl₂, each have a shift that is fitted to measured formation enthalpies.", "A label such as O1 counts that element's sites, in the structure's order.", "The formation energy is relative to hcp Mg, α-Ga, Cr's fitted energy and O₂'s fitted energy.", "Its gap is called direct or indirect in the zone of the magnetic cell, which is twice as large as the crystal's primitive cell and folds its bands.", "In our tests on oxides, the gap in r²SCAN with a U missed measured ones by 0.5 eV on average, and was about as often too wide as too narrow.", "r²SCAN+U can choose the wrong magnetic order, or give one to a crystal that really has none."], "values": {"formation_energy_eV_per_atom": -2.559, "energy_above_hull_meV_per_atom": 0, "band_gap_eV": 3.47, "gap_is_direct": false, "least_direct_gap_eV": 3.52, "density_g_per_cm3": 4.93, "volume_Å3_per_atom": 10.11, "magnetic_order": "antiferromagnetic", "kind_of_order_is_decided_in_this_method": true, "net_moment_μB_per_formula_unit": 0.0, "dimensions_of_bonding": 3, "is_polar": false, "nearest_neighbours_Å": {"Ga–O": 1.86, "Cr–O": 1.98, "Mg–O": 2.04}, "neighbours": {"Mg": "6 O (2 at 2.04, 2 at 2.06 and 2 at 2.07 Å) [MgO₆ octahedron, angles 85 to 95°]", "Ga": "4 O (2 at 1.86 and 2 at 1.88 Å) [GaO₄ tetrahedron]", "Cr": "6 O (2 at 1.98, 2 at 1.99 and 2 at 2.01 Å) [CrO₆ octahedron, angles 86 to 92°]", "O1": "1 Ga at 1.86 Å, 1 Cr at 1.98 Å and 2 Mg at 2.04 and 2.06 Å", "O2": "1 Ga at 1.88 Å, 2 Cr at 1.99 and 2.01 Å and 1 Mg at 2.07 Å"}, "shortest_distances_of_other_pairs_Å": {"Mg–Mg": 2.91, "Mg–Cr": 2.93, "Cr–Cr": 2.93, "Mg–Ga": 3.42, "Ga–Cr": 3.43, "Ga–Ga": 3.58}, "lowest_mixture_of_other_formulas": [{"formula": "MgCr2O4", "space_group": "Fd-3m", "share_of_atoms": 0.5, "formation_energy_eV_per_atom": -2.621, "structure_is_from": "the Materials Project"}, {"formula": "MgGa2O4", "space_group": "P4_122", "share_of_atoms": 0.5, "formation_energy_eV_per_atom": -2.477, "structure_is_from": "OQMD"}], "energy_above_that_mixture_meV_per_atom": -10}, "structure": {"cell": {"a": 5.855, "c": 8.26}, "sites": [["Mg", "4a", 0, 0.2472, 0], ["Ga", "4c", 0.2501, 0.2501, 0.375], ["Cr", "4b", 0.5, 0.2489, 0], ["O", "8d", 0.0127, 0.2578, 0.7511], ["O", "8d", 0.2566, 0.4898, 0.9912]], "relaxed_in": "r²SCAN+U (U = 1 eV on Cr)", "before_relaxation": {"source": "a calculated one from the Open Quantum Materials Database", "space_group": "P4_122", "cell": {"a": 5.869, "c": 8.275}, "sites": [["Mg", "4a", 0, 0.2455, 0], ["Ga", "4c", 0.2506, 0.2506, 0.375], ["Cr", "4b", 0.5, 0.2464, 0], ["O", "8d", 0.0108, 0.2556, 0.7524], ["O", "8d", 0.2548, 0.4875, 0.9923]]}}, "notes_on_the_results": {"notes": ["Through its 6 O, Mg shares edges with 2 Mg and 4 Cr, and corners with 6 Ga. Through its 4 O, Ga shares corners with 6 Mg and 6 Cr. Through its 6 O, Cr shares edges with 4 Mg and 2 Cr, and corners with 6 Ga.", "Learned potentials relaxed some other structures of this formula and put them higher, and DFT didn't calculate them. The nearest are in space groups Pm and Amm2, and are estimated to lie about 250 and 290 meV per atom higher.", "The relaxed crystal is itself among the listed phases, one from OQMD.", "Occupations of the d shells' natural orbitals, out of 1 for each spin, with U = 1 eV on Cr: Cr, majority 0.99, 0.98 × 2, 0.31, 0.30 and minority 0.24 × 2, 0.09 × 2, 0.08."]}, "run_times": {"relaxation_and_ground_state": ["The learned potential PET-OMat, first guess at the structure, which DFT may not use (28 atoms): 9 s on 4 vCPUs (AMD EPYC).", "r²SCAN+U single point, 5 runs (28 atoms): from 19 s (36 k-points, light settings) to 37 s (36 k-points, spin-polarised) on 4 vCPUs (AMD EPYC), summing to 2.2 min.", "r²SCAN+U single point, 8 runs (spin-polarised): from 14 s (56 atoms, 16 k-points, light settings) to 55 s (56 atoms, 96 k-points) on 16 vCPUs (AMD EPYC), summing to 3.2 min.", "r²SCAN+U relaxation, 2 runs (spin-polarised): 19 s (28 atoms, 36 k-points, 6 steps) and 30 s (56 atoms, 3×3×3 k-mesh, 5 steps) on 16 vCPUs (AMD EPYC).", "r²SCAN+U single point with band energies, 2 runs (56 atoms, 96 k-points, spin-polarised): 82 s (bands at 28 k-points) and 2.5 min (bands at 53 k-points) on 16 vCPUs (AMD EPYC).", "Together these used 2.3 vCPU-hours."]}}